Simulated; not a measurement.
{"material": "amorphous SiO₂/largely crystalline HfO₂ with an oxide layer of V", "family": "dipole layers between amorphous silica and largely crystalline hafnia", "design": {"dopant": "V", "codopant": null, "share": 50}, "added_cations_1e14_per_cm2": {"V": 7.26}, "method": "Learned potentials made this structure. NEP89 quenched the two films, and PET-MAD relaxed them, and then, with every mass set to 25 u, melted the middle of the stack at 5000 K, held it at 3200 K for 4.5 ps, cooled it to 1400 K in 9 ps and then to 100 K, and relaxed it. r²SCAN at 500 eV (PAW, Γ point, dipole correction) then relaxed it for up to 12 steps, towards 0.12 eV/Å. Atoms tagged 0 stayed where the potentials put them, and those tagged 2 moved as one body. The undoped stacks' and crystalline oxides' values were calculated beforehand in the DFT code, with the same PAW files. A threshold shift is the vacuum step of a blank, which is the same stack with a layer of HfO₂, less this stack's.", "check_against_measurements": "This method missed its check: for six elements, differences between mean shifts were 0.32 V off, where 0.25 was allowed and predicting no change gives 0.44. That supports a large change's direction, and not its size. The other quantities are unchecked. No measured shift was compared for V.", "limits": "There is no silicon channel, gate metal or fixed charge, and the layer was put at the interface by hand. The potentials have no explicit long-range electrostatics. PET-MAD's energies favour large dipoles more than r²SCAN's do, so it probably exaggerates differences between layers. The slab's free faces can set its gap. The melt's height is fixed by an assumed volume for each oxide, which the added thickness mostly repeats.", "note": "This is one small glass. Its step scatters from glass to glass by 0.6 to 1.2 V, depending on the layer, so only the mean of many is a prediction. A state's shares are as the DFT code divides it among the atoms, and another division would give other shares.", "zero_of_the_shifts": "The blank only adds HfO₂ to HfO₂, which should shift nothing, yet its vacuum step lies 0.26 ± 0.05 V from that of the stack with no layer, for an unknown cause. So the zero of these shifts is unsure by about that much, and those from the blank were mostly more negative than the measured ones.", "threshold_shift_of_all_cells_V": {"mean": -0.254, "standard_error": 0.067, "cells": 125, "mean_from_the_stack_with_no_layer": 0.003}, "r2SCAN": {"vacuum_step_hafnia_less_silica_eV": -1.866, "slab_gap_eV": 2.089, "highest_filled_state_shares": {"O": 0.95, "Si": 0.0, "Hf": 0.04, "V": 0.02}, "lowest_empty_state_shares": {"O": 0.25, "Si": 0.0, "Hf": 0.03, "V": 0.72}, "threshold_shift_V": 0.274, "largest_force_left_eV_per_angstrom": 0.048, "dopants": {"V": {"effective_coordination_number": 4.12, "oxygen_bond_angstrom": 1.751, "share_of_its_oxygens_on_Si": 0.07, "share_of_its_oxygens_on_Hf": 0.52}}, "Si_O_Si_bridges": 47, "oxygens_on_one_Si": 2, "O_O_bonds": 0}, "structure_from_the_learned_potentials": {"cell_angstrom": [10.5, 10.5, 30.0], "elements": "O O O Si O O Si O O Si Si Si O O Si Si O Si O Si O Si Si Si O O Si O Si O O O Si Si O O Si O O Si O O Si O O O O O O O O O O Si O Si Si O O Si O O O O O O O O Si O O O O O O O Hf Hf Hf Hf Hf Hf O Hf O Hf O O O O Hf O Hf O O O Hf O O Hf O O O O O O Hf Hf O O O O Hf Hf O O O O O O O O O O Hf O O O O O Hf Hf Hf Hf O Hf O Hf O O O O O Hf O O O O O O O O O V O V O V V O V O O V O V O O O V O O", "tags": "1001000010000011101111011111001000101000010000101111001100011000011101012112222121111112122211222211221111112121212121112122212122112222121212211111111111111111111111111111", "positions_angstrom": [[3.111, 1.774, 12.233], [1.394, 6.51, 7.44], [8.62, 4.161, 5.183], [0.346, 6.669, 11.09], [8.257, 10.079, 8.722], [5.277, 7.773, 5.654], [3.845, 8.242, 6.222], [9.301, 0.424, 6.621], [5.407, 8.169, 10.214], [4.896, 7.31, 8.933], [1.675, 0.043, 8.808], [8.517, 4.153, 8.31], [9.757, 8.275, 7.354], [2.667, 0.768, 7.771], [8.39, 10.184, 10.363], [7.0, 2.461, 11.068], [7.849, 3.726, 11.651], [6.628, 7.547, 6.508], [4.085, 6.1, 9.702], [0.076, 9.533, 12.262], [4.041, 2.264, 9.917], [4.158, 8.324, 12.97], [4.367, 3.67, 6.225], [6.494, 7.902, 11.411], [9.931, 10.074, 10.866], [9.641, 5.749, 11.681], [8.198, 5.242, 11.156], [1.364, 10.412, 12.647], [2.022, 5.938, 6.057], [6.277, 7.185, 8.075], [7.698, 8.918, 11.096], [3.202, 4.806, 6.091], [3.911, 0.792, 6.761], [8.727, 9.536, 7.272], [6.527, 2.693, 9.517], [3.847, 7.892, 7.826], [2.681, 0.266, 11.817], [3.892, 2.138, 5.802], [4.679, 3.568, 7.815], [0.535, 7.675, 8.161], [0.061, 2.708, 6.351], [5.171, 2.332, 16.812], [7.195, 4.681, 5.853], [7.486, 8.92, 6.44], [1.434, 8.998, 8.404], [0.747, 5.16, 5.34], [7.057, 6.363, 11.461], [3.81, 9.864, 5.98], [10.484, 7.139, 9.581], [7.794, 1.057, 11.006], [5.783, 8.207, 12.84], [2.278, 7.95, 16.792], [7.202, 4.192, 7.391], [10.064, 4.243, 6.002], [1.369, 6.809, 19.118], [3.331, 5.811, 11.144], [5.148, 2.332, 8.743], [7.341, 6.294, 5.792], [0.371, 0.977, 8.607], [4.138, 2.753, 11.467], [3.805, 9.67, 12.141], [2.702, 7.331, 5.468], [9.688, 4.899, 7.454], [8.979, 2.593, 8.427], [5.714, 4.137, 5.375], [1.717, 5.815, 10.991], [3.788, 4.326, 11.632], [8.292, 5.076, 9.567], [9.943, 1.676, 7.476], [3.633, 6.95, 12.258], [5.21, 1.019, 7.756], [3.526, 8.498, 14.464], [9.969, 0.767, 24.817], [2.852, 5.205, 17.265], [2.748, 1.685, 20.48], [1.22, 3.16, 22.801], [2.972, 4.577, 23.283], [1.22, 1.914, 24.389], [8.225, 7.159, 24.392], [3.158, 10.473, 19.336], [6.472, 4.578, 23.282], [6.488, 0.262, 19.528], [6.369, 4.793, 18.042], [8.254, 8.149, 20.764], [4.762, 1.244, 19.13], [10.135, 5.648, 18.978], [9.887, 6.98, 20.619], [8.231, 8.408, 22.81], [6.363, 4.346, 20.974], [1.221, 5.688, 23.002], [9.972, 9.823, 23.295], [1.223, 8.409, 22.809], [1.154, 2.999, 20.775], [6.567, 6.888, 21.201], [9.976, 8.455, 24.772], [2.971, 8.457, 24.765], [8.221, 1.912, 24.387], [2.969, 3.21, 24.758], [7.509, 7.052, 19.027], [8.279, 2.958, 20.616], [9.97, 3.208, 24.763], [4.72, 0.439, 22.999], [9.921, 9.518, 21.084], [9.674, 9.824, 17.198], [6.525, 9.518, 21.167], [9.685, 7.039, 17.646], [4.733, 7.939, 20.805], [2.905, 5.484, 19.416], [4.723, 5.692, 22.994], [8.326, 4.632, 19.44], [6.469, 3.208, 24.753], [6.418, 1.86, 20.907], [2.969, 9.825, 23.292], [8.257, 8.243, 17.326], [2.976, 6.014, 24.811], [5.237, 0.271, 15.052], [8.223, 0.435, 23.003], [9.984, 4.196, 21.24], [0.986, 9.765, 15.374], [5.249, 4.702, 15.742], [2.971, 0.769, 24.814], [10.475, 4.55, 17.102], [1.219, 0.437, 23.004], [4.718, 3.165, 22.799], [6.47, 9.826, 23.291], [8.204, 9.409, 19.142], [6.473, 6.015, 24.81], [4.918, 6.244, 19.466], [8.227, 3.16, 22.801], [8.224, 5.688, 22.999], [9.827, 0.267, 19.05], [4.589, 2.787, 20.543], [4.719, 1.915, 24.383], [4.724, 7.161, 24.389], [9.972, 6.013, 24.815], [9.972, 4.575, 23.287], [6.384, 10.247, 17.408], [1.223, 7.16, 24.394], [1.216, 4.275, 19.276], [6.474, 8.457, 24.763], [2.983, 9.494, 21.136], [4.722, 8.414, 22.807], [6.468, 0.768, 24.812], [1.176, 8.199, 20.621], [7.316, 6.537, 16.289], [10.126, 1.754, 20.494], [0.496, 7.976, 12.046], [2.304, 0.12, 10.262], [8.142, 3.74, 16.182], [10.327, 1.887, 17.697], [2.934, 3.205, 15.941], [9.626, 9.818, 13.533], [2.96, 6.989, 20.922], [4.199, 3.794, 16.87], [0.503, 3.026, 15.307], [6.877, 4.944, 16.462], [3.045, 4.245, 21.137], [9.744, 2.75, 16.355], [5.089, 0.549, 16.593], [4.116, 3.766, 18.803], [1.502, 4.547, 16.163], [9.087, 1.22, 15.487], [3.408, 10.369, 17.049], [2.531, 9.156, 15.828], [1.431, 5.567, 14.976], [6.598, 5.703, 19.753], [4.745, 9.192, 19.279], [1.222, 9.792, 19.204], [5.651, 2.425, 11.971], [9.572, 10.066, 15.311], [8.289, 8.964, 15.411], [8.087, 1.474, 19.134]]}, "structure_after_r2SCAN": {"cell_angstrom": [10.5, 10.5, 30.0], "elements": "O O O Si O O Si O O Si Si Si O O Si Si O Si O Si O Si Si Si O O Si O Si O O O Si Si O O Si O O Si O O Si O O O O O O O O O O Si O Si Si O O Si O O O O O O O O Si O O O O O O O Hf Hf Hf Hf Hf Hf O Hf O Hf O O O O Hf O Hf O O O Hf O O Hf O O O O O O Hf Hf O O O O Hf Hf O O O O O O O O O O Hf O O O O O Hf Hf Hf Hf O Hf O Hf O O O O O Hf O O O O O O O O O V O V O V V O V O O V O V O O O V O O", "tags": "1001000010000011101111011111001000101000010000101111001100011000011101012112222121111112122211222211221111112121212121112122212122112222121212211111111111111111111111111111", "positions_angstrom": [[3.123, 1.656, 12.259], [1.394, 6.51, 7.44], [8.62, 4.161, 5.183], [0.4, 6.557, 11.006], [8.257, 10.079, 8.722], [5.277, 7.773, 5.654], [3.845, 8.242, 6.222], [9.301, 0.424, 6.621], [5.36, 8.143, 10.236], [4.896, 7.31, 8.933], [1.675, 0.043, 8.808], [8.517, 4.153, 8.31], [9.757, 8.275, 7.354], [2.667, 0.768, 7.771], [8.378, 10.151, 10.358], [7.01, 2.432, 11.071], [7.833, 3.71, 11.677], [6.628, 7.547, 6.508], [4.134, 6.015, 9.612], [0.083, 9.341, 12.207], [4.047, 2.16, 9.909], [4.091, 8.12, 12.895], [4.367, 3.67, 6.225], [6.471, 7.863, 11.41], [9.909, 9.926, 10.85], [9.673, 5.709, 11.668], [8.211, 5.217, 11.164], [1.236, 10.368, 12.67], [2.022, 5.938, 6.057], [6.277, 7.185, 8.075], [7.616, 8.936, 11.1], [3.202, 4.806, 6.091], [3.911, 0.792, 6.761], [8.727, 9.536, 7.272], [6.519, 2.696, 9.533], [3.847, 7.892, 7.826], [2.595, 0.175, 11.862], [3.892, 2.138, 5.802], [4.679, 3.568, 7.815], [0.535, 7.675, 8.161], [0.061, 2.708, 6.351], [5.271, 1.238, 16.881], [7.195, 4.681, 5.853], [7.486, 8.92, 6.44], [1.434, 8.998, 8.404], [0.747, 5.16, 5.34], [7.083, 6.349, 11.456], [3.81, 9.864, 5.98], [10.462, 7.089, 9.549], [7.853, 1.055, 10.996], [5.717, 8.096, 12.826], [2.17, 6.913, 16.495], [7.202, 4.192, 7.391], [10.064, 4.243, 6.002], [1.328, 5.672, 18.954], [3.335, 5.658, 11.002], [5.148, 2.332, 8.743], [7.341, 6.294, 5.792], [0.371, 0.977, 8.607], [4.14, 2.626, 11.46], [3.654, 9.523, 12.233], [2.702, 7.331, 5.468], [9.688, 4.899, 7.454], [8.979, 2.593, 8.427], [5.714, 4.137, 5.375], [1.72, 5.641, 10.822], [3.796, 4.203, 11.555], [8.289, 5.051, 9.58], [9.943, 1.676, 7.476], [3.614, 6.798, 12.1], [5.21, 1.019, 7.756], [3.433, 7.994, 14.382], [9.88, -0.525, 24.739], [2.879, 4.056, 17.173], [2.645, 0.486, 20.371], [1.131, 1.868, 22.723], [2.884, 3.285, 23.205], [1.131, 0.622, 24.311], [8.137, 5.867, 24.314], [3.065, 9.283, 19.268], [6.383, 3.286, 23.204], [6.417, -0.952, 19.494], [6.27, 3.696, 17.911], [8.191, 6.929, 20.672], [4.698, 0.031, 19.072], [10.092, 4.564, 18.766], [9.831, 5.768, 20.481], [8.142, 7.116, 22.732], [6.296, 3.076, 20.862], [1.133, 4.396, 22.924], [9.884, 8.531, 23.217], [1.135, 7.117, 22.731], [1.066, 1.818, 20.682], [6.536, 5.614, 21.126], [9.887, 7.164, 24.694], [2.882, 7.165, 24.687], [8.132, 0.62, 24.309], [2.881, 1.918, 24.68], [7.391, 5.914, 18.92], [8.172, 1.779, 20.543], [9.882, 1.916, 24.685], [4.632, -0.853, 22.92], [9.847, 8.276, 21.028], [9.517, 8.828, 17.098], [6.435, 8.235, 21.084], [9.566, 6.019, 17.53], [4.658, 6.697, 20.709], [2.84, 4.287, 19.339], [4.634, 4.4, 22.916], [8.242, 3.52, 19.369], [6.38, 1.917, 24.675], [6.331, 0.595, 20.886], [2.881, 8.534, 23.213], [8.131, 7.198, 17.175], [2.887, 4.723, 24.733], [5.245, -0.665, 15.071], [8.135, -0.857, 22.925], [9.867, 2.942, 21.17], [0.824, 8.899, 15.305], [5.208, 3.514, 15.606], [2.882, -0.523, 24.736], [10.52, 3.556, 16.942], [1.13, -0.855, 22.926], [4.63, 1.873, 22.721], [6.382, 8.534, 23.213], [8.15, 8.246, 19.086], [6.384, 4.723, 24.732], [4.84, 5.041, 19.418], [8.138, 1.868, 22.723], [8.135, 4.396, 22.921], [9.74, -0.882, 18.981], [4.524, 1.567, 20.484], [4.631, 0.623, 24.305], [4.636, 5.869, 24.311], [9.883, 4.721, 24.737], [9.884, 3.283, 23.209], [6.346, 9.051, 17.36], [1.134, 5.868, 24.315], [1.123, 3.131, 19.202], [6.385, 7.165, 24.685], [2.888, 8.259, 21.05], [4.634, 7.122, 22.729], [6.38, -0.524, 24.733], [1.102, 6.998, 20.521], [7.146, 5.524, 16.194], [10.06, 0.547, 20.418], [0.703, 7.862, 11.929], [2.262, 0.072, 10.291], [8.133, 2.795, 16.106], [10.178, 0.881, 17.678], [2.952, 1.956, 16.001], [9.554, 9.252, 13.448], [2.858, 5.764, 20.842], [4.205, 2.664, 16.854], [0.512, 1.84, 15.297], [6.79, 3.896, 16.33], [2.958, 3.012, 21.063], [9.663, 1.68, 16.283], [5.076, -0.508, 16.621], [4.055, 2.577, 18.764], [1.537, 3.344, 16.043], [8.878, 0.265, 15.51], [3.333, 9.336, 17.014], [2.38, 8.285, 15.764], [1.58, 4.3, 14.806], [6.579, 4.511, 19.651], [4.644, 7.979, 19.206], [1.126, 8.616, 19.108], [5.66, 2.323, 11.971], [9.467, 9.119, 15.223], [8.326, 7.874, 15.217], [7.985, 0.307, 19.087]]}, "run_times": ["melt and quench of 2 cells with the learned potential PET-MAD, 64 runs (172 atoms): 2,081 to 5,936 s each on 4 vCPUs (AMD EPYC, Intel Xeon).", "r²SCAN relaxation, 128 runs (172 atoms): 104 to 733 s each on 16 vCPUs (AMD EPYC, Intel Xeon).", "HSE06 single point, 4 runs (172 atoms): 557 to 805 s each on 16 vCPUs (AMD EPYC)."]}